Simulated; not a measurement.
{"formula": "CsYHgSe3", "space_group": "Cmcm", "property": "relaxed structure and ground state", "method": {"name": "vdW-DF2", "program": "VASP 6.6.1", "in_general": "The crystal is relaxed with density functional theory in VASP, a plane-wave PAW code, using vdW-DF2, a nonlocal van der Waals functional, with spin. DFT starts from a learned potential's guess (PET-MAD or PET-OMat) where that lies near the starting structure, and from the starting structure too where the guess goes far. A few collinear magnetic orders are tried wherever a moment survives, and the relaxation keeps the starting symmetry unless such an order lowers it. All this is at 0 K, for perfectly ordered crystals, without zero-point energy, spin–orbit coupling or a Hubbard U. VASP gives the energies, forces and stresses, and our own optimiser moves the atoms and the cell, with the stress corrected for the finite cutoff."}, "structure": {"cell": {"a": 4.423, "b": 16.4, "c": 11.477}, "sites": [["Cs", "4c", 0, 0.2609, 0.25], ["Y", "4a", 0, 0, 0], ["Hg", "4c", 0, 0.5578, 0.25], ["Se", "4c", 0, 0.944, 0.25], ["Se", "8f", 0, 0.3789, 0.5347]], "relaxed_in": "vdW-DF2", "starting_structure": "a measured one from the Crystallography Open Database", "before_relaxation": {"space_group": "Cmcm", "cell": {"a": 4.223, "b": 15.839, "c": 10.997}, "sites": [["Cs", "4c", 0, 0.2563, 0.25], ["Y", "4a", 0, 0, 0], ["Hg", "4c", 0, 0.5472, 0.25], ["Se", "4c", 0, 0.9399, 0.25], ["Se", "8f", 0, 0.3784, 0.5416]]}}, "values": {"volume_Å3_per_atom": 34.69, "density_g_per_cm3": 5.26, "formation_energy_eV_per_atom": -1.226, "band_gap_eV": 1.11, "least_direct_gap_eV": 1.11, "magnetic_order": "none"}, "measured": ["Measured at 153 K: a = 4.223 Å, b = 15.839 Å and c = 10.997 Å (Mitchell et al., Inorganic Chemistry, 2003; COD 4313795). The relaxed volume is 13.2% larger. In the measured cell, the relaxed fractional coordinates put every atom within 0.17 Å of its measured place."], "notes_on_the_results": {"notes": ["Relaxed CsYHgSe₃: space group Cmcm, 12 atoms in the primitive cell, 34.69 Å³ per atom, 5.26 g/cm³", "Neighbours: Cs has 8 Se (2 at 3.73, 2 at 3.80 and 4 at 4.03 Å) and 2 Hg at 4.00 Å. Y has 6 Se (4 at 3.00 and 2 at 3.01 Å) [YSe₆ octahedron, angles 85 to 95°]. Hg has 4 Se (2 at 2.68 and 2 at 2.89 Å) [HgSe₄ tetrahedron, angles 100 to 134°]. Se1 has 2 Hg at 2.89 Å, 2 Y at 3.01 Å and 2 Cs at 3.73 Å. Se2 has 1 Hg at 2.68 Å, 2 Y at 3.00 Å and 3 Cs (1 at 3.80 and 2 at 4.03 Å). The shortest Y–Hg distance is 3.74 Å.", "Formation energy: −1.226 eV per atom, from bcc Cs (space group Im-3m), hcp Y (space group P6_3/mmc), fcc Hg (space group Fm-3m, not its usual form) and trigonal Se (space group P3_121).", "Magnetism: no moments survive from a start with parallel spins.", "Band gap (vdW-DF2): 1.11 eV, direct, at Γ."]}, "run_times": {"this_calculation": ["VASP, vdW-DF2 single point, 2 runs (12 atoms): 84 s (16 k-points, spin-polarised, light settings) and 5.6 min (81 k-points) on 16 vCPUs (Intel Xeon).", "The learned potential PET-OMat, finite-difference Hessian to precondition DFT's relaxation (12 atoms): 8 s on 4 vCPUs (Intel Xeon).", "VASP, vdW-DF2 relaxation (12 atoms, 16 k-points, 6 steps): 6.7 min on 16 vCPUs (Intel Xeon).", "VASP, vdW-DF2 single point with band energies (12 atoms, 24 k-points, bands at 53 k-points): 2.7 min on 16 vCPUs (AMD EPYC).", "Together these used 4.4 vCPU-hours."]}}